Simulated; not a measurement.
{"formula": "RaMn2P2", "space_group": "I4/mmm", "property": "magnetic ordering temperature, exchange couplings and magnons", "method": {"name": "r²SCAN linear response, with a classical Monte Carlo", "program": "The DFT code and UppASD 6.0.2"}, "notes": ["The spins are turned slightly, with all the electrons free to relax, and the energy is mapped on E = −Σ J e·e over pairs of unit vectors, so a positive J favours parallel spins.", "The magnons are from linear spin-wave theory without anisotropy.", "The Curie–Weiss temperature is much rougher than an ordering temperature, and can have the wrong sign where couplings compete.", "A coupling's neighbours are the number of such pairs that an atom of its first site has, on average.", "With the same couplings, quantum spins S would have mean-field and Curie–Weiss temperatures (S + 1)/S times as large as these classical ones.", "The values leave out spin–orbit coupling.", "The remaining notes are on the crystal's structure and ground state.", "Nearly all the compounds of Ra from which the hull is built are copies of like elements' compounds, so a missing competing phase is likelier than usual.", "r²SCAN can choose the wrong magnetic order, or give one to a crystal that really has none."], "caution": "Some of these results are doubtful; see the notes after them.", "structure": {"cell": {"a": 4.08, "c": 13.367}, "sites": [["Ra", "2a", 0, 0, 0], ["Mn", "4d", 0, 0.5, 0.25], ["P", "4e", 0, 0, 0.3513]], "relaxed_in": "r²SCAN", "starting_structure": "a guess, made by putting other elements into another crystal's structure, with its cell estimated from like compounds, by learned potentials and a fit to DFT's volumes"}, "values": {"neel_temperature_K": 410, "mean_field_temperature_K": 1100, "curie_weiss_temperature_K": -2890, "model_keeps_the_order": true, "magnon_bandwidth_meV": 133, "fastest_magnon_speed_km_per_s": 38, "mean_spins_with_what_they_induce_μB": {"Mn": 4.36}, "chief_couplings": [{"pair": "Mn–Mn", "distance_Å": 2.88, "neighbours": 4, "spins": "opposed", "J_meV": -118.1}, {"pair": "Mn–Mn", "distance_Å": 4.08, "neighbours": 4, "spins": "parallel", "J_meV": -53.3}, {"pair": "Mn–Mn", "distance_Å": 6.68, "neighbours": 2, "spins": "opposed", "J_meV": -10.6}, {"pair": "Mn–Mn", "distance_Å": 7.28, "neighbours": 8, "spins": "parallel", "J_meV": -3.0}]}, "ground_state": {"method": "r²SCAN", "program": "dft", "energy_above_hull_meV_per_atom": 0, "magnetic_order": "antiferromagnetic"}, "notes_on_the_results": {"notes": ["In this calculation it is an insulator.", "All of one atom's couplings add up to: Mn +285 meV. In such a sum each counts as positive where it favours this order. The model fades them out between 7 and 14 Å, and each sum is of the faded ones, though the chief couplings are given whole. In the model, parallel spins lie 516 meV per spin above this order, with the structure held.", "In the model this order is stable against every small turn, so no spiral, canting or other order lies lower.", "Couplings that oppose this order cancel 46% of those that favour it. The Monte Carlo's figure is sensitive to errors in that share.", "The response is on a k-mesh of 243 points, with a smearing of 0.05 eV.", "For Cr, Mn, Fe and Ni, r²SCAN's couplings are usually too strong (judging by Alaei et al., arXiv:2504.15764). Classical spins order too low, which partly hides that in the temperature.", "The remaining notes are on the crystal's structure and ground state.", "Without a U, the gap in r²SCAN of a compound with moments on an open d shell can be several times too narrow."]}, "run_times": {"this_property": ["r²SCAN single point (5 atoms, 147 k-points, spin-polarised, light settings): 9 s on 4 vCPUs (AMD EPYC).", "r²SCAN single point with exchange couplings (5 atoms, 243 k-points, spin-polarised): 4.4 min on 4 vCPUs (Intel Xeon).", "UppASD, classical Heisenberg Monte Carlo temperature scan with the model's ground state and spin waves (2 spins and 208 couplings per cell, supercells of some thousands of spins): 3.0 min on 2 vCPUs (AMD EPYC).", "Together these used 24 vCPU-minutes."]}}